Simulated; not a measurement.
{"formula": "YCo2AlC", "space_group": "Cmcm", "property": "orbital make-up of the electronic states", "method": {"name": "r²SCAN, with Löwdin's projections of the states", "program": "our DFT code", "known_error": "In our tests on 61 crystals, our DFT code and VASP agreed within 0.05 eV on a centre and 1 point on a share nine times in ten, but another choice of orbitals often changes a share by 10 to 60% of itself, and typically moves a centre by 0.1 eV, or by 0.3 for an early metal's d and 0.7 for a metal's p."}, "notes": ["Our DFT code projects the states on free atoms' orbitals, made orthogonal by Löwdin's method, and our own script averages over energy, so counts and shares are approximate.", "A shell's centre is the mean energy of the middle 80% of its filled states, over all its element's atoms, and its marks are the means around their 10% and 90% points. Its count includes its share of the bonds, so a formally empty shell has one too.", "Energies are from the Fermi level, and states are counted down to −12 eV, or −17 for Y 4d, Al 3p and C 2p. A shell may have gaps between its marks, so its centre is a mean and needn't be a level. Weight in a distant band can pull a mark far out, and the centre too.", "Densities of states are of both spins, and are converged to about 5%, except beside narrow peaks and in dips. Those at the Fermi level are averaged over about 0.1 eV, so beside a steep edge they take in its tail.", "The rest of the states lies in shells that aren't named, such as most elements' outer s, or in no orbital, as between the atoms. Most metals' empty p shells aren't projected on, so their neighbours' counts and shares take in part of that weight.", "The d shell of Y is wide enough to take in part of the neighbours' states, so its weight in the filled states and at the Fermi level can be too high.", "The remaining notes are on the crystal's structure and ground state.", "r²SCAN puts the magnetic metals Cr, Fe and Co too low in energy beside many of their compounds, so one that has been made can seem unstable, most of all where that element is among its competing phases."], "values": {"filled_shells": {"Y 4d": {"electrons_per_atom": 2.1, "centre_eV": null, "lower_mark_eV": null, "upper_mark_eV": -0.5}, "Co 3d": {"electrons_per_atom": 7.9, "centre_eV": -1.93, "lower_mark_eV": -4.1, "upper_mark_eV": -0.6}, "Al 3p": {"electrons_per_atom": 2.3, "centre_eV": -2.71, "lower_mark_eV": -5.4, "upper_mark_eV": -0.8}, "C 2p": {"electrons_per_atom": 3.2, "centre_eV": -3.99, "lower_mark_eV": -5.2, "upper_mark_eV": -1.7}}, "states_at_the_fermi_level_per_eV_per_atom": 0.51, "mean_states_per_eV_per_atom_in_ranges_from_the_fermi_level": {"−1.5 to 0 eV": 1.07, "−0.3 to 0 eV": 0.58, "0 to 0.3 eV": 0.49, "0 to 1.5 eV": 0.51}, "shares_at_the_fermi_level_percent": {"Co 3d": 59, "Y 4d": 15, "C 2p": 10, "Al 3p": 9, "the rest": 7}, "states_at_the_fermi_level_per_eV_per_atom_of_its_element": {"Y 4d": 0.39, "Co 3d": 0.75, "Al 3p": 0.22, "C 2p": 0.25}}, "structure": {"cell": {"a": 3.81, "b": 10.537, "c": 6.772}, "sites": [["Y", "4c", 0, 0.4459, 0.25], ["Co", "8f", 0, 0.16, 0.0594], ["Al", "4c", 0, 0.7259, 0.25], ["C", "4a", 0, 0, 0]], "relaxed_in": "r²SCAN", "starting_structure": "a calculated one from the Alexandria database"}, "ground_state": {"method": "r²SCAN", "program": "our DFT code", "energy_above_hull_meV_per_atom": 95, "magnetic_order": "none"}, "notes_on_the_results": {"notes": ["Part of Y 4d lies far down, among the s bands, which pull its lower mark down to −8.3 eV, and can pull its centre too, which comes out at −2.93 eV, so neither is given as a value.", "Within 1.5 eV of the Fermi level the density of states, per eV and atom and averaged over about 0.1 eV, is highest (1.79) at −1.05 eV. It stays above half of that from −1.43 to −0.83 eV. Within 1.5 eV of the Fermi level it is lowest (0.30) at +0.55 eV."]}, "run_times": {"this_property": ["Our DFT code, r²SCAN single point with density of states (10 atoms, 600 k-points, 3,240-point k-mesh for the density of states): 36 s on 16 vCPUs (AMD EPYC)."]}}